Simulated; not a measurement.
{"defect": "interstitial H", "place": "4.3 Å into the β-Ga₂O₃ from interface 1, β-Ga₂O₃(-201) under amorphous Al₂O₃", "stack": "amorphous Al₂O₃ on β-Ga₂O₃(-201)", "series": ["interstitial H in a stack of amorphous Al₂O₃ on β-Ga₂O₃(-201), by its depth at interface 1, β-Ga₂O₃(-201) under amorphous Al₂O₃"], "model": "The clean cell has 270 atoms and is 10.6 × 10.6 Å in the plane. It repeats 14 Å of β-Ga₂O₃ and 11 Å of amorphous Al₂O₃, with no vacuum. The periodic stack has 14 Å of β-Ga₂O₃(-201), at its own lattice, and 11 Å of amorphous Al₂O₃, with two abrupt interfaces and no hydrogen. The glass was melted and quenched between the crystal's faces, with springs to keep the crystal whole, on the learned potential NEP89, and then annealed on the learned potential PET-MAD, while a restraint kept the layers from polarising along the normal. This one was chosen from 8 that r²SCAN relaxed, by their energies, gaps, built-in fields and odd coordinations. r²SCAN aged it by keeping whichever of 350 local disturbances lowered it, and relaxed its atoms and its period. It keeps a mean in-plane tension of 4 GPa, the interfaces' own included. It is one model of many possible local structures. The Al₂O₃ has partly ordered, following the crystal, with its O in five planes, so it is no true glass, though its band edges are taken as the glass's.", "method": "Plane-wave PAW DFT in our DFT code, with waves that fade out about a cutoff of 510 eV and end at 561, the one k-point (¼, ¼, ¼) and 0.01 eV of Gaussian smearing. The meta-GGA r²SCAN and the screened hybrid HSE06 each relaxed all the atoms, at a fixed lattice. The learned potential PET-MAD, which knows no charge, relaxed 70 starts near this site and proposed 32 forms. Rough neutral single points, and then the relaxed states' orbitals, suggested which charges could be stable with the Fermi level between about 0.0 and 4.4 eV on HSE06's scale below. No charge past ±4 was tried, nor past ±2 in a cell that differs from the clean one only by an O atom or an added H. r²SCAN relaxed the likeliest forms, and some that were built by rule, with the charge +1, 0 or −1. In each charge that it held, it also relaxed any new form among the lowest two that another learned potential found from those forms and 32 or more distortions. That search had two rounds, whose starts and forms are counted together, repeats included. The second had more and other distortions, and handed up to twice as many forms to r²SCAN. HSE06 relaxed the lowest of them and further starts, with the charge +1, 0 or −1. Each charge's lowest state was then solved again, in every functional, with a free spin and a search for lower electronic states. A charge counts only if it stays at the defect. Its periodic images are removed by this study's own solution of Komsa and Pasquarello's model, with a Gaussian charge and a fitted dipole between layers of calculated permittivity, lined up at the far atoms. As a check, HSE06 relaxed each state again in a cell of twice the area, without that search. A layer's band edges are calculated apart, in the same functional on a k-mesh, and lined up by the potential at its inner atoms. They are the bulk material's, and lack a thin layer's confinement, though a monolayer's are those of the lone sheet. A crystal's have r²SCAN's shift from spin–orbit coupling, which nothing else has, and a glass's lie in the tails of its bands. No energy has vibrations or temperature.", "known_errors": "Against 10 measured levels of dangling bonds at Si and SiC under SiO₂, HSE06 was 0.58 eV off on average (28% of the gap). That failed our check, as it did no better between like cases than predicting no change. On Si its +1/0 levels were on average 0.31 eV too low (28%), and its 0/−1 levels 0.13 eV too high (12%). On SiC those of a C adatom over a second-layer C, which may not be the measured centre, were 2.01 eV too high (62%). Against 46 measured levels of main-group defects in bulk crystals, placed in the middle of such stacks' channels, HSE06 gave a value for 43, and was 0.13 eV off on average (7% of the gap). That missed our marks, but beat predicting no change between like cases. Against 24 measured levels of transition metals placed likewise, HSE06 was 0.18 eV off on average (13% of the gap). That passed our check. Against 9 measured levels in insulators, which are less surely assigned, HSE06 gave a value for 7, and was 0.54 eV off on average (8% of the insulator's calculated gap), mostly too low. That missed our marks, but beat predicting no change between like cases. Against 36 measured valence offsets at insulators, HSE06 was 0.73 eV off on average (36% of their size), mostly too low. That missed our marks, but beat predicting no change between like cases. HSE06's isotropic hyperfine couplings were a median of 22% from 9 measured ones. That missed our marks, but beat predicting no change between like cases. This stack's HSE06 barrier for holes from β-Ga₂O₃ into amorphous Al₂O₃, as a mean over its interfaces, is 0.77 eV (14% of the latter layer's calculated gap) under the median of 3 laboratories' measurements, which span 0.8 eV. A 4×4 k-mesh moved r²SCAN's formation energies of seven defects by up to 0.03 eV (about 1%) in a stack on Si that is 12 Å wide, and a Si vacancy's by 0.18 eV (about 5%) in one of 11 Å. The search for forms had one round unless the method says two, and it can miss a lower one, above all in a glass. After one round, a harder search put some charge over 0.1 eV lower in r²SCAN in 18 of 70 random defects, by 0.55 eV on average (19% of those formation energies) and up to 1.3. After two, a third round did so in 8 of 50 others, by 0.47 eV on average (23% of those formation energies) and up to 1.0. A state with fewer than two unpaired electrons had our DFT code's light search for lower electronic states, and its standard one lowered none of 180 such states. In 139 defects, VASP's r²SCAN levels on the same structures differed by 0.02 eV on average (0.8% of the first layer's HSE06 gap).", "notes": ["In HSE06 the valence band of amorphous Al₂O₃ reaches into the gap of β-Ga₂O₃, to 0.69 eV, so a level or a Fermi level under that lies in that band.", "At a level outside the gap of β-Ga₂O₃, one of the two charges would in time give its carrier to those bands. It stays at the defect here, since this thin cell's gap is wider or its own atoms hold it."], "conventions": "Edges, levels and orbitals count from each functional's own valence edge of β-Ga₂O₃, where that layer comes nearest to the defect. A formation energy has the Fermi level there, and exchanges atoms with H₂ molecules. Atoms keep their numbers in the clean stack. The near atoms' places count from the defect's centre, with z across the layers. Each is at its periodic image nearest that, so a bond may cross the cell's edge. An IAO charge is an atom's charge in our DFT code's intrinsic atomic orbitals. A distortion includes any shift of whole layers against each other, which so small a cell can exaggerate.", "band_edges_eV": {"HSE06": {"β-Ga₂O₃": {"valence": 0.0, "conduction": 4.19}, "amorphous Al₂O₃": {"valence": 0.69, "conduction": 6.13}}, "HISS": {"β-Ga₂O₃": {"valence": 0.0, "conduction": 5.35}, "amorphous Al₂O₃": {"valence": 0.75, "conduction": 7.26}}, "TASK": {"β-Ga₂O₃": {"valence": 0.0, "conduction": 4.22}, "amorphous Al₂O₃": {"valence": 0.74, "conduction": 6.86}}, "r²SCAN": {"β-Ga₂O₃": {"valence": 0.0, "conduction": 3.02}, "amorphous Al₂O₃": {"valence": 0.68, "conduction": 5.06}}, "G₀W₀ from HSE06, in the bulk crystal, on HSE06's scale, with no like correction to the defect's levels": {"known_error": "G₀W₀'s edges aren't shown to be better than the hybrids'. It has no vertex terms or vibrations, its gap of Si is 1.41 eV, or 26% over the 1.12 measured at room temperature, and a start from r²SCAN made seven crystals' gaps 6 to 15% narrower.", "β-Ga₂O₃": {"valence": -1.09, "conduction": 4.38}}}, "lowest held charges as the Fermi level rises through the gap of β-Ga₂O₃": {"HSE06": ["+1"], "HISS": ["+1", "−1"], "TASK": ["+1", "−1"], "r²SCAN": ["+1"]}, "charge_transition_levels": [{"charges": "+1/−1", "eV": {"HSE06": 4.37, "HISS": 5.1, "TASK": 3.78, "r²SCAN": 3.43}, "against β-Ga₂O₃": {"over the conduction edge": ["HSE06", "r²SCAN"], "in the gap": ["HISS", "TASK"]}, "in_HSE06": {"both_charges_can_be_the_lowest": true, "mass_weighted_distortion_angstrom_root_u": 5.7, "note": "The two charges differ in their bonds, so the distortion and any relaxation energy include that rebonding, which may have a barrier.", "from the edges of β-Ga₂O₃, eV": {"over_valence": 4.37, "under_conduction": -0.17}, "from the edges of amorphous Al₂O₃, eV": {"over_valence": 3.67, "under_conduction": 1.76}, "eV in a cell of twice the area": 4.37}}], "charge_states": [{"charge": "+1", "formation_energy_eV": {"HSE06": -3.04, "HISS": -3.74, "r²SCAN": -2.12}, "in_HSE06": {"net_spin_moment_mu_B": 0, "atoms": [{"atom": "H271", "bonds_angstrom": {"O105": 0.967}, "iao_charge": 0.38}], "new_bonds_angstrom": {"O105–H271": 0.97}, "largest_move_of_a_host_atom_angstrom": {"within 5 Å": 0.23, "beyond": 0.04}, "included_correction_for_periodic_images_eV": 0.08, "near_atoms_angstrom": {"H271": [0.0, 0.0, 0.0], "O105": [0.25, -0.42, 0.83], "O79": [0.8, 1.07, -1.62], "Ga42": [1.5, -1.73, 0.14], "O76": [-1.3, -1.02, -1.67], "Ga38": [-0.32, 2.35, -0.92], "Ga47": [0.83, 1.28, 2.08], "O112": [-0.38, 2.38, 0.97], "Ga48": [-1.45, -0.96, 2.02], "Ga39": [-2.5, 0.17, -0.95], "O114": [-2.52, 0.27, 0.93], "Ga33": [0.22, -0.46, -2.74], "O65": [1.45, -1.72, -1.69], "O89": [-2.0, 1.86, -1.46], "O103": [2.36, 1.76, 0.99], "O129": [-0.92, 0.79, 3.01], "O109": [-1.99, -2.5, 0.97]}}, "change of HSE06's formation energy in a cell of twice the area, eV": 0.01, "higher_forms_without_the_electronic_search": {"r²SCAN": [{"eV_higher": 0.82, "net_spin_moment_mu_B": 0, "new_bonds_angstrom": {"O65–H271": 1.01}, "broken_bonds_angstrom": {"Ga26–O65": 2.64}}]}}, {"charge": "−1", "formation_energy_eV": {"HSE06": 5.7, "HISS": 6.47, "r²SCAN": 4.75}, "in_HSE06": {"net_spin_moment_mu_B": 0, "atoms": [{"atom": "H271", "bonds_angstrom": {"Ga37": 1.673, "Ga38": 1.685}, "bond_angles_degrees": [107.6], "iao_charge": -0.17}], "new_bonds_angstrom": {"Ga37–H271": 1.67, "Ga38–H271": 1.69}, "largest_move_of_a_host_atom_angstrom": {"within 5 Å": 0.24, "beyond": 0.05}, "localised_orbitals": [{"eV": 1.87, "spin": "both", "filling": 1.0, "share_on_the_near_atoms": 0.85, "largest_shares": {"H271": 0.35, "O103": 0.1, "O87": 0.09, "O73": 0.07}}], "included_correction_for_periodic_images_eV": 0.08, "near_atoms_angstrom": {"O105": [0.18, -0.37, 0.95], "Ga42": [1.33, -1.57, 0.17], "O79": [0.83, 1.06, -1.79], "O76": [-1.32, -1.01, -1.72], "Ga47": [0.78, 1.17, 2.0], "Ga38": [-0.15, 2.38, -0.87], "Ga48": [-1.37, -0.96, 1.94], "Ga39": [-2.43, 0.22, -0.92], "O112": [-0.45, 2.4, 1.05], "O114": [-2.57, 0.27, 0.95], "Ga33": [0.23, -0.46, -2.74], "O65": [1.44, -1.72, -1.69], "O89": [-1.89, 1.89, -1.45], "H271": [1.4, 2.74, -0.3], "O103": [2.45, 1.65, 1.16], "O129": [-0.97, 0.8, 3.07], "O109": [-2.0, -2.51, 0.95], "Ga37": [1.8, 4.27, -0.86]}}, "change of HSE06's formation energy in a cell of twice the area, eV": 0.02, "higher_forms_without_the_electronic_search": {"r²SCAN": [{"eV_higher": 0.07, "net_spin_moment_mu_B": 0, "new_bonds_angstrom": {"Ga42–H271": 1.67, "Ga43–H271": 1.67}}, {"eV_higher": 0.11, "net_spin_moment_mu_B": 0, "new_bonds_angstrom": {"Ga38–H271": 1.67, "Ga39–H271": 1.67}}, {"eV_higher": 0.91, "net_spin_moment_mu_B": 0, "new_bonds_angstrom": {"Ga36–H271": 1.61, "Ga42–H271": 1.63}}, {"eV_higher": 1.26, "net_spin_moment_mu_B": 0, "new_bonds_angstrom": {"Ga26–H271": 1.52}, "broken_bonds_angstrom": {"Ga26–O63": 2.66, "Ga26–O65": 2.66}}]}}], "charges_tried_and_not_held": {"HSE06": {"0": "an electron lay in the stack's own empty states, wholly or in part"}, "r²SCAN": {"0": "an electron lay in the stack's own empty states, wholly or in part"}}, "agreement_of_the_functionals": {"formation_energies_of_one_sign": "2 of 2"}, "run_times": ["r²SCAN relaxation in our DFT code, 23 runs (270 to 271 atoms): 60 to 564 s each on 16 vCPUs (AMD EPYC, AMD EPYC 9755, AMD EPYC 9R45, Intel Xeon, Intel Xeon 6975P-C).", "search of the defect's forms with the learned potential PET-MAD, 2 runs (271 atoms): 301 to 348 s each on 16 vCPUs (Intel Xeon).", "r²SCAN single point with a search for lower states in our DFT code, 3 runs (270 to 271 atoms): 108 to 288 s each on 16 vCPUs (AMD EPYC, Intel Xeon 6975P-C, Intel Xeon Platinum 8488C).", "r²SCAN rough single points on the proposed forms in our DFT code, 5 runs (271 atoms): 84 to 859 s each on 16 vCPUs (AMD EPYC, Intel Xeon, Intel Xeon 6975P-C).", "relaxations with a learned potential, and not DFT, 4 runs (271 atoms): 9 to 15 s each on one shared H100.", "HSE06 relaxation in our DFT code, 4 runs (270 to 271 atoms): 278 to 2,872 s each on 16 vCPUs (AMD EPYC, Intel Xeon, Intel Xeon 6975P-C).", "HSE06 single point with a search for lower states in our DFT code, 3 runs (270 to 271 atoms): 558 to 872 s each on 32 vCPUs (AMD EPYC, Intel Xeon).", "HISS single point with a search for lower states in our DFT code, 3 runs (270 to 271 atoms): 734 to 1,225 s each on 32 vCPUs (AMD EPYC, AMD EPYC 9755).", "TASK single point with a search for lower states in our DFT code, 3 runs (270 to 271 atoms): 107 to 217 s each on 16 vCPUs (AMD EPYC, AMD EPYC 9755, Intel Xeon 6975P-C).", "HSE06 relaxation in our DFT code, 3 runs (540 to 541 atoms): 25 to 40 s each on one H100."]}